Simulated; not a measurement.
{"formula": "K3Pb2TaS6", "space_group": "C2/m", "property": "band gap", "method": {"name": "HSE06, without phonons or spin–orbit coupling, but for the values that name the coupling", "program": "dft", "known_error": "In our tests on 56 compounds of Tl, Pb or Bi, HSE06 without spin–orbit coupling missed the measured gap by 0.5 eV on average, and was usually too wide."}, "notes": ["The change that spin–orbit coupling makes to the gap is from HSE06 made self-consistent with it.", "In our tests on 16 gaps under 4 eV, HSE06 with the coupling was 0.2 eV narrower than measured on average, and it can be 1 eV narrower in an ionic crystal.", "Coordinates of k are in the reciprocal axes of the conventional cell."], "values": {"band_gap_eV": 1.81, "gap_type": "indirect, but nearly direct", "valence_top_at": "zone-boundary point k = (0.5, 0.5, 0)", "conduction_bottom_at": "zone-boundary point k = (0, 1, 0.5)", "least_direct_gap_eV": 1.82, "least_direct_gap_at": "zone-boundary point k = (0.5, 0.5, −0.5)", "band_gap_with_spin_orbit_eV": 1.66, "gap_type_with_spin_orbit": "direct, or nearly so", "least_direct_gap_with_spin_orbit_eV": 1.66}, "structure": {"cell": {"a": 7.11, "b": 12.262, "c": 7.438, "beta": 108.7}, "sites": [["K", "2a", 0, 0, 0], ["K", "4g", 0, 0.3227, 0], ["Pb", "4h", 0, 0.165, 0.5], ["Ta", "2d", 0, 0.5, 0.5], ["S", "4i", 0.2834, 0, 0.7045], ["S", "8j", 0.2114, 0.3557, 0.7016]], "relaxed_in": "r²SCAN+rVV10", "starting_structure": "a calculated one from the Alexandria database"}, "ground_state": {"method": "r²SCAN+rVV10", "program": "dft", "energy_above_hull_meV_per_atom": 41, "band_gap_eV": 1.38, "band_gap_with_spin_orbit_eV": 1.25, "magnetic_order": "none"}, "run_times": {"this_property": ["HSE06 single point with band energies, 2 runs (12 atoms): 12 s (18 k-points, bands at 4 k-points) and 22 s (63 k-points, bands at 8 k-points) on 16 vCPUs (Intel Xeon).", "HSE06+SOC single point with band energies (12 atoms, 18 k-points, bands at 4 k-points): 2.4 min on 16 vCPUs (Intel Xeon).", "Together these used 47 vCPU-minutes."]}}